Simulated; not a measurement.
{"title": "Na dissolved in ZrB₂", "series": ["Guests in ZrB₂, between the sites", "Guests in ZrB₂, on the Zr site", "Na in conducting borides, oxides and phosphides, between the sites", "Na in conducting borides, oxides and phosphides, on a metal's site"], "method": "Plane-wave PAW DFT in our DFT code, in a neutral periodic cell of the ideal crystal, of fixed size, at 0 K, with no zero-point energy or spin–orbit coupling. The learned potential PET-OMat-S 1.0 proposed starting structures, and gives none of the values. r²SCAN relaxed them with quicker settings: a 2×2×2 k-mesh, a smearing of 0.2 eV, coarser grids, larger cores for a host's late metals, and plane waves that fade out around 390 eV. r²SCAN's energies are single points at those structures, on a 5×5×5 mesh (interpolated from a coarser one) with that cutoff at 390 eV and a search for lower electronic and magnetic states, and are extrapolated from a smearing of 0.1 eV to none. PBEsol, RPBE and optB86b-vdW gave single points on the coarse mesh, with spin only where r²SCAN has moments and with those structures stretched to each one's own lattice, and take r²SCAN's correction for the mesh.", "definitions": "A solution energy is that of putting one guest atom in the crystal, and is positive where that costs energy. The guest comes from body-centred cubic Na. A removed host atom goes to a reservoir at either of two limits. Each is where the host meets that pure element (hexagonal close-packed Zr; α-rhombohedral B) or, if that comes first, where the other element's vacancies cost nothing. Each method has its own limits, which are named as in r²SCAN. These are outer bounds, which ignore antisites, the host's other compounds and any that the guest would form. A relaxation volume is by how much the defect would swell the crystal at a fixed shape (which the bulk modulus also assumes), from the cell's pressure. The strain energy is roughly what that swelling would take off the solution energy, and hasn't been taken off. A route's highest saddle includes the making of any vacancy, and so is its activation energy in equilibrium, along its easiest direction. Routes and sites that aren't listed aren't compared, and may be lower.", "known_errors": "These solution energies haven't been checked against measurements. Interstitials' barriers in compounds haven't been checked against measurements. In compounds, activation energies were on average 51% off the measured ones, and 9 of 10 were too high. That misses our mark for the values. In tests, a final mesh 1.6 times as dense moved 9 solution energies by 0.03 eV on average (0.9% of their size, and 0.06 eV at most). Cells of twice the size moved 15 solution energies by 0.05 eV on average (1.4% of their size, and 0.19 eV at most). VASP in our DFT code's place moved 9 solution energies by 0.01 eV on average (0.3% of their size, and 0.03 eV at most).", "doubts": ["Some of these results are doubtful; see the notes after them."], "host": {"name": "ZrB₂", "structure": "AlB₂ type", "space_group": "P6/mmm (191)", "r²SCAN lattice constants, Å": [3.168, 3.168, 3.551], "r²SCAN bulk modulus, GPa": 243, "supercell": "192 sites, at least 12.67 Å from their images", "formation energy, eV per atom": {"r²SCAN": -1.07, "PBEsol": -1.08, "RPBE": -1.0, "optB86b-vdW": -1.05}, "r²SCAN mean Bader charges, e": {"Zr": 1.65, "B": -0.83}, "r²SCAN chemical potentials, in eV from the pure elements'": {"Zr-rich": {"Zr": 0.0, "B": -1.6}, "B-rich": {"Zr": -3.2, "B": 0.0}}}, "sites": {"on the Zr site": {"solution energy, eV": {"against pure Zr": {"r²SCAN": 4.12, "PBEsol": 4.6, "RPBE": 4.32, "optB86b-vdW": 4.29}, "Zr-rich": {"r²SCAN": 4.12, "PBEsol": 4.6, "RPBE": 4.32, "optB86b-vdW": 4.29}, "B-rich": {"r²SCAN": 0.92, "PBEsol": 1.36, "RPBE": 1.34, "optB86b-vdW": 1.13}}, "agreement": "r²SCAN, PBEsol, RPBE and optB86b-vdW put its value against pure Zr from 4.12 to 4.60 eV, a spread of 12% of r²SCAN's value.", "in r²SCAN": {"guest's nearest atoms' distances, Å": {"B": [2.55, 2.55, 2.55, 2.55, 2.55, 2.55, 2.55, 2.55, 2.55, 2.55, 2.55, 2.55], "Zr": [3.15, 3.15, 3.15, 3.15, 3.15, 3.15]}, "guest's Bader charge, e": 0.79, "guest's Bader volume, Å³": 6.3, "guest's moment, μB": 0.0, "relaxation volume, Å³": 0.3, "those distances in the perfect crystal, Å": {"B": [2.55, 2.55, 2.55, 2.55, 2.55, 2.55, 2.55, 2.55, 2.55, 2.55, 2.55, 2.55], "Zr": [3.17, 3.17, 3.17, 3.17, 3.17, 3.17]}, "guest's distance from the site, Å": 0.0, "largest move of a host atom, Å": 0.02, "strain energy of the fixed cell, eV": 0.0, "atoms around the guest (x y z from it, Å)": "B 1.58 0.91 -1.78; B -1.58 -0.91 1.78; B 1.58 0.91 1.78; B 0.00 1.82 -1.78; B 0.00 1.82 1.78; B 0.00 -1.82 -1.78; B 0.00 -1.82 1.78; B 1.58 -0.91 -1.78; B -1.58 -0.91 -1.78; B 1.58 -0.91 1.78; B -1.58 0.91 -1.78; B -1.58 0.91 1.78; Zr 1.57 2.73 0.00; Zr -1.57 -2.73 0.00; Zr -1.57 2.73 0.00; Zr -3.15 0.00 0.00; Zr 1.57 -2.73 0.00; Zr 3.15 0.00 0.00"}}, "added, as an interstitial": {"solution energy, eV": {"r²SCAN": 11.49, "PBEsol": 11.55, "RPBE": 11.7, "optB86b-vdW": 11.39}, "agreement": "r²SCAN, PBEsol, RPBE and optB86b-vdW put it from 11.39 to 11.70 eV, a spread of 3% of r²SCAN's value.", "in r²SCAN": {"form": "The guest lies off the sites, 1.78 Å from the nearest.", "guest's nearest atoms' distances, Å": {"B": [2.07, 2.07, 2.55, 2.55, 2.55, 2.55, 2.56, 2.56], "Zr": [2.15, 2.16, 2.16]}, "guest's Bader charge, e": 0.67, "guest's Bader volume, Å³": 5.0, "guest's moment, μB": 0.0, "relaxation volume, Å³": 16.5, "atoms around the guest (x y z from it, Å)": "B -0.01 0.00 2.07; B -0.01 0.00 -2.07; Zr 1.87 -1.08 0.00; Zr -1.87 -1.07 0.00; Zr -0.01 2.16 0.00; B 1.57 0.91 1.79; B 1.57 0.91 -1.79; B -0.01 -1.82 1.79; B -0.01 -1.82 -1.79; B -1.58 0.91 -1.79; B -1.58 0.91 1.79", "strain energy of the fixed cell, eV": 0.1}}}, "compared": {"Zr-rich": {"lowest of these sites": {"r²SCAN": "Zr site", "PBEsol": "Zr site", "RPBE": "Zr site", "optB86b-vdW": "Zr site"}, "each route's highest saddle over the guest on its lowest site, eV": {"as an interstitial": {"r²SCAN": 8.16, "PBEsol": 7.7, "RPBE": 8.09, "optB86b-vdW": 7.85}, "by Zr vacancies": {"r²SCAN": 10.62, "PBEsol": 11.22, "RPBE": 10.23, "optB86b-vdW": 10.74}}, "lowest of these routes": {"r²SCAN": "as an interstitial", "PBEsol": "as an interstitial", "RPBE": "as an interstitial", "optB86b-vdW": "as an interstitial"}}, "B-rich": {"lowest of these sites": {"r²SCAN": "Zr site", "PBEsol": "Zr site", "RPBE": "Zr site", "optB86b-vdW": "Zr site"}, "each route's highest saddle over the guest on its lowest site, eV": {"as an interstitial": {"r²SCAN": 11.36, "PBEsol": 10.95, "RPBE": 11.08, "optB86b-vdW": 11.0}, "by Zr vacancies": {"r²SCAN": 7.42, "PBEsol": 7.97, "RPBE": 7.25, "optB86b-vdW": 7.58}}, "lowest of these routes": {"r²SCAN": "by Zr vacancies", "PBEsol": "by Zr vacancies", "RPBE": "by Zr vacancies", "optB86b-vdW": "by Zr vacancies"}}}, "notes_on_the_results": {"doubts": ["In r²SCAN the guest and a vacancy on the Zr sites still repel by 0.52 eV when 5.49 Å apart. If that comes from the cell's size, that site's solution, binding and activation energies are off by up to as much.", "The route as an interstitial has doubts, which its own record lists.", "The route by Zr vacancies has doubts, which its own record lists."]}, "run_times": ["r²SCAN relaxation of the perfect supercell, in our DFT code (192 atoms): 78 s on 16 vCPUs (AMD EPYC).", "r²SCAN single points at the full cutoff, on the fine mesh with a search for lower electronic states, and on the coarse mesh, in our DFT code (192 atoms): 706 s on 16 vCPUs (Intel Xeon).", "single points in PBEsol, RPBE, optB86b-vdW, in our DFT code (192 atoms): 275 s on 8 vCPUs (AMD EPYC).", "relaxations of a reference crystal or molecule in each functional, in our DFT code, 8 runs (2 to 36 atoms): 6 to 49 s each on 8 vCPUs (AMD EPYC).", "a search for single sites' forms with the learned potential PET-OMat-S 1.0, which only proposes structures (192 atoms): 143 s on 4 vCPUs (AMD EPYC).", "r²SCAN relaxations of one site, in our DFT code (192 atoms): 111 s on 8 vCPUs (Intel Xeon 6975P-C).", "r²SCAN single points at the full cutoff, on the fine mesh with a search for lower electronic states, and on the coarse mesh, in our DFT code, 4 runs (192 to 193 atoms): 29 to 43 s each on one H100.", "single points in PBEsol, RPBE, optB86b-vdW, in our DFT code, 2 runs (192 to 193 atoms): 10 to 21 s each on one H100.", "a search for forms and paths with the learned potential PET-OMat-S 1.0, which only proposes structures (193 atoms): 2,521 s on 8 vCPUs (AMD EPYC).", "a stretch of the search for the lowest path, which is many r²SCAN relaxations and elastic bands, in our DFT code (193 atoms): 86 s on one H100."]}